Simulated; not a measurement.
{"formula": "Y2WO6", "space_group": "P2_12_12_1", "property": "point defect", "of": {"defect": "F on O's site", "site": ["O", "4a", 0.0827, 0.8439, 0.0307]}, "method": {"name": "HSE06 supercell at one k-point, with the atoms held where r²SCAN left them after a search in PBEsol, and corrected for its size", "program": "VASP 6.6.1, with our DFT code for the band gap and the permittivities, and pydefect 0.10.1 for the correction"}, "notes": ["Only the nearest neighbours are listed, so longer bonds may be left out.", "In such a compound of W, HSE06's gap may be too wide as well as too narrow, and the levels' depths err with it.", "The remaining notes are on the crystal's structure and ground state.", "A real form can lie above another if it is made at high pressure or temperature. DFT can also misrank two forms, as r²SCAN puts rutile above anatase, and hcp Co above bcc.", "In a wide-gap oxide of Ti, V, Nb, Ta, Mo or W, the gap in r²SCAN is typically 0 to 15% below the measured edge of absorption, by our tests."], "caution": "Some of these results are doubtful; see the notes after them.", "values": {"host_band_gap_eV": 4.99, "stable_charges": [1, 0], "transition_levels": [{"charges": "+1/0", "above_valence_band_eV": 3.96, "below_conduction_band_eV": 1.03}]}, "structure": {"cell": {"a": 5.22, "b": 9.049, "c": 9.905}, "sites": [["Y", "4a", 0.0196, 0.103, 0.4656], ["Y", "4a", 0.0369, 0.2195, 0.8719], ["W", "4a", 0.0392, 0.495, 0.3471], ["O", "4a", 0.0827, 0.8439, 0.0307], ["O", "4a", 0.1749, 0.9528, 0.2965], ["O", "4a", 0.1831, 0.6374, 0.8194], ["O", "4a", 0.1932, 0.6392, 0.2365], ["O", "4a", 0.2307, 0.1129, 0.0679], ["O", "4a", 0.2525, 0.4102, 0.9936]], "relaxed_in": "r²SCAN", "starting_structure": "a measured one from the Crystallography Open Database"}, "ground_state": {"method": "r²SCAN", "program": "our DFT code", "energy_above_hull_meV_per_atom": 16, "magnetic_order": "none"}, "notes_on_the_results": {"notes": ["Charges from +1 to −1 were calculated, in a supercell of 72 atoms whose images lie 10.4 Å apart. There, at one mean-value k-point, away from Γ, VASP relaxed twelve defect structures with PBEsol, and then, with r²SCAN, the best at each charge that the defect held. A relaxation stops, often at its first step in the second functional, once it is predicted to gain under 4 meV more in the first or 8 meV in the second, and that gain is counted. One that runs out of steps may have up to 50 meV left. The size correction (after Kumagai and Oba) uses a static permittivity of 16.9 to 19.6 by axis. Of three sites it is on the one that is lowest at a charge of +1, by 0.03 and 0.23 eV in PBEsol. Its other charges were started only there, and on another site its levels may differ. Of the six sites that O has, only three were calculated.", "VASP then ran HSE06 on two of the defect's structures and on the perfect cell, with the atoms held. Those are the states that were stable in r²SCAN or might become so, and the hybrid hasn't tested any other charge. The valence-band top is the perfect cell's highest level, moved by r²SCAN's step from its k-point to the true top, and the gap of 5.0 eV is HSE06's by our DFT code. These values leave out spin–orbit coupling, which narrows the ground state's gap by 0.08 eV.", "As the Fermi level rises through the gap, the defect's charge goes from +1 to 0. (+1/0) lies 3.96 eV above the valence-band top and 1.03 eV below the conduction-band bottom. No negative state was found to be stable in the gap.", "Counting from the valence-band top, the study from r²SCAN's energies, in the same gap, has (+1/0) at 4.10 eV.", "At a charge of +1, it has 1 W at 2.21 Å, 2 Y at 2.27 to 2.31 Å and 2 O at 2.55 Å, where O had 1 W at 1.93 Å, 2 Y at 2.24 Å and 2 O at 2.57 Å. At a charge of 0, with one unpaired electron and 81% of the atoms' spin on one W, it has 1 W at 2.22 Å, 2 Y at 2.24 to 2.27 Å and 3 O at 2.58 to 2.70 Å, where O had 1 W at 1.93 Å, 2 Y at 2.24 Å and 3 O at 2.57 to 2.85 Å.", "At a charge of −1 the extra electrons spread widely from each of the search's usual starting structures that settled in PBEsol, whose conduction band lies too low. So four distorted starting structures were relaxed again at a k-point where that band lies 0.07 eV higher. None gave a settled structure with those electrons localised in the gap. A DX centre isn't ruled out.", "The remaining notes are on the crystal's structure and ground state.", "The crystal lies 16 meV per atom above another structure of this formula, one from the Materials Project in space group P2/c."], "on_the_method": {"known_error": "Twenty donors' levels were 0.13 eV from measured ones on average, but the eight deeper than 0.1 eV were 0.3 off and the worst 1.2."}}, "run_times": {"this_property": ["Our DFT code, r²SCAN single point (36 atoms, 24 k-points): 27 s on 4 vCPUs (AMD EPYC).", "Our DFT code, HSE06 single point with band energies (36 atoms, 12 k-points, bands at 3 k-points): 3.7 min on 16 vCPUs (AMD EPYC).", "Our DFT code, r²SCAN single point with band energies (36 atoms, 54 k-points, bands at 4 k-points): 15 s on 16 vCPUs (AMD EPYC).", "Our DFT code, r²SCAN DFPT Γ-point phonons, permittivity and Born charges with their ground state (36 atoms, 24 k-points, further k-points of its own for the field's response): 2.8 min on 16 vCPUs (AMD EPYC).", "pydefect, finite-size charge corrections, 13 runs: 2 s each on 4 vCPUs (AMD EPYC), summing to 26 s.", "Its runs, timed or not, include those on the perfect crystal, and the semilocal search for the defect's structures."]}}